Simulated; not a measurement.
{"formula": "ZrSiO4", "space_group": "I4_1/a", "property": "point defect", "of": {"defect": "interstitial H"}, "method": {"name": "r²SCAN supercell at one k-point, searched from several starting structures in PBEsol, corrected for its size, and set against HSE06's band edges", "program": "VASP 6.6.1, with our DFT code for the band edges and the permittivity, and pydefect 0.10.1 for the correction", "known_error": "Hydrogen's levels were 0.07 eV from measured ones on average in eight semiconductors, though in wide gaps it came out deep where a shallow state is also seen; formation energies were 0.5 eV off for Schottky and Frenkel pairs, nearly all in halides, and a like calculation of neutral oxygen vacancies was 0.8 eV off."}, "notes": ["Charges from +1 to −1 were calculated, in a supercell of 96 atoms whose images lie 9.5 Å apart. There, at one mean-value k-point, away from Γ, VASP relaxed ten defect structures with PBEsol, and then, with r²SCAN, the best at each charge that the defect held. A relaxation stops, often at its first step in the second functional, once it is predicted to gain under 4 meV more in the first or 8 meV in the second, and that gain is counted. One that runs out of steps may have up to 50 meV left. The size correction (after Kumagai and Oba) uses a static permittivity of 13.6 to 15.6 by axis.", "Only its likeliest places were calculated, so a lower one may have been missed. Only the nearest neighbours are listed, so longer bonds may be left out. HSE06 often makes so wide a gap too narrow, by a few tenths of an eV or, in the widest, by over 2 eV, so levels may lie further from one edge or both than is given, and one just inside the true gap may be missed. The edges' error also passes into the formation energies of charged states, and of those with a shallow or localised carrier.", "The remaining notes are on the crystal's structure and ground state.", "The measured crystal that matches it was made under high pressure, and may be only metastable at normal pressure.", "A real form can lie above another if it is made at high pressure or temperature. DFT can also misrank two forms, as r²SCAN puts rutile above anatase, and hcp Co above bcc.", "The gap in r²SCAN is typically 20 to 30% too narrow, by our tests."], "caution": "Some of these results are doubtful; see the notes after them.", "structure": {"origin_choice": 2, "cell": {"a": 4.739, "c": 10.534}, "sites": [["Zr", "4a", 0, 0.25, 0.125], ["Si", "4b", 0, 0.25, 0.625], ["O", "16f", 0.1569, 0.0087, 0.2977]], "relaxed_in": "r²SCAN", "starting_structure": "a measured one from the Crystallography Open Database"}, "values": {"host_band_gap_eV": 5.98, "stable_charges": [1, -1], "transition_levels": [{"charges": "+1/-1", "above_valence_band_eV": 4.62, "below_conduction_band_eV": 1.36}], "formation_energy_with_fermi_level_at_valence_band_top_eV": {"+1": -1.45, "-1": 7.79}, "formation_energy_with_fermi_level_in_mid_gap_eV": 1.54, "growth_for_these_energies": {"favours_the_defect": "most", "chemical_potentials_from_elements_at_0_K_eV": {"H": -0.71}, "in_equilibrium_with": ["H₂ gas at 1000 K and 1 bar"]}}, "ground_state": {"method": "r²SCAN", "program": "our DFT code", "energy_above_hull_meV_per_atom": 69, "magnetic_order": "none"}, "notes_on_the_results": {"notes": ["Aligned by the mean electrostatic potential, HSE06's valence-band top lies 0.83 eV below r²SCAN's, and its conduction-band bottom 0.41 eV above r²SCAN's, whose gap is 4.74 eV with the supercell's settings. Unless it is said below, a deep level stays put while those edges move, so its depth changes by that edge's shift.", "The level (+1/−1) takes more than one electron at once (negative U), and there the charge 0 lies 0.17 eV higher with its electron self-trapped (and its self-interaction taken out).", "At a charge of +1, it has 1 O at 1.04 Å. At a charge of −1, it has 1 Si at 1.46 Å.", "The following capture's numbers are only for information, and aren't settled, since one of its two states is never stable. At a charge of 0 the defect can capture a hole from the valence-band top, which frees 4.79 eV. The atoms then move, by 1.2 amu^½ Å in mass-weighted distance, and give 0.87 eV to phonons, so the emission peaks at 3.92 eV. Of that relaxation, 0.33 eV is the correction for the cell's size, mostly for the ions' polarisation beyond it. The motion and its forces are only those within the cell. By the forces that set off that motion, the phonons' mean energy is 85 meV, and so the Huang–Rhys factor is 10. That makes the band 0.64 eV wide at half its height in the cold, and 0.67 eV at 300 K. The two states' parabolas cross 4.4 eV up, which is the classical barrier to capture without light. Any error in HSE06's gap passes into these energies. This capture is at the level (+1/0), 4.79 eV above the valence-band top and 1.19 eV below the conduction-band bottom. That isn't among the levels above, since the state at a charge of 0 misses being stable by 0.17 eV where it comes nearest. In that state the electron traps itself. 86% of its orbital is on one Zr. The Zr's 8 bonds to O, of 2.09 to 2.33 Å, lengthen by between 0.02 and 0.11 Å.", "With the Fermi level at the valence-band top, the formation energy is 3.34 eV at a charge of 0. By these runs that charge is never stable.", "H₂ is taken as no richer than at 1000 K and 1 bar, and all else is at 0 K. Steam and hydrogen's other gaseous compounds are counted only as solids at 0 K, so in a crystal that hydrogen reduces easily the true formation energy is higher. With the Fermi level less than 1.45 eV above the valence-band top its energy is below zero, so it would form until it had pushed the Fermi level back.", "The remaining notes are on the crystal's structure and ground state.", "The crystal lies 69 meV per atom above another structure of this formula, a measured one (COD 9005518) in space group I4_1/amd."]}, "run_times": {"this_property": ["Our DFT code, r²SCAN single point (12 atoms, 75 k-points): 5 s on 4 vCPUs (AMD EPYC).", "Our DFT code, HSE06 single point with band energies (12 atoms, 4×4×4 k-mesh, bands at 2 k-points): 21 s on 16 vCPUs (AMD EPYC).", "Our DFT code, r²SCAN single point with band energies (12 atoms, 147 k-points, bands at 4 k-points): 6 s on 4 vCPUs (AMD EPYC).", "Our DFT code, r²SCAN DFPT Γ-point phonons, permittivity and Born charges with their ground state (12 atoms, 75 k-points, further k-points of its own for the field's response): 12 s on 16 vCPUs (AMD EPYC).", "pydefect, finite-size charge corrections, 18 runs: 2 to 4 s each on 4 vCPUs (AMD EPYC), summing to 53 s.", "Its runs, timed or not, include those on the perfect crystal, and any on an element, but not those behind its hull of competing phases."]}}